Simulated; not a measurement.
{"formula": "Ca3Rh4P4", "space_group": "Immm", "property": "relaxed structure and formation energy", "method": {"name": "r²SCAN", "program": "dft", "known_error": "On compounds other than oxides and halides in our tests, it missed measured formation enthalpies by 0.06 eV per atom and volumes by 1.6% on average. Its competing phases and elements may have used any of our builds. Put on one zero, their energies agreed within 0.13 meV per atom in nine of ten, but about one magnetic run in fifty ended in another state."}, "notes": ["A learned potential took the relaxation's first steps, and DFT finished it. No distortion of lower symmetry was looked for, except any that an order of spins or orbitals brings, so the crystal may be unstable against one.", "The hull is built from a list of measured and predicted phases of these elements, in the same method. Most of those were relaxed by a learned potential and then loosely by DFT, which in a few left the potential's cell as it was.", "In our tests the cohesive energies of 22 transition metals missed by 0.4 eV per atom on average, and a compound carries its elements' errors in proportion.", "The states at the Fermi level are averaged over about 0.1 eV.", "A label such as Ca1 counts that element's sites, in the structure's order.", "The formation energy is relative to fcc Ca, fcc Rh and black P (measured enthalpies usually start from red P or else from white P, which lies higher).", "Our list of phases has no other structure of this formula, so none was compared."], "structure": {"cell": {"a": 4.004, "b": 4.055, "c": 23.478}, "sites": [["Ca", "2a", 0, 0, 0], ["Ca", "4j", 0.5, 0, 0.1424], ["Rh", "4i", 0, 0, 0.2475], ["Rh", "4j", 0.5, 0, 0.4026], ["P", "4i", 0, 0, 0.4514], ["P", "4j", 0.5, 0, 0.3058]], "relaxed_in": "r²SCAN", "before_relaxation": {"source": "a guess, made by putting other elements into another crystal's structure, and relaxing or resizing it with learned potentials", "space_group": "Immm", "cell": {"a": 3.97, "b": 4.068, "c": 23.616}, "sites": [["Ca", "2a", 0, 0, 0], ["Ca", "4j", 0.5, 0, 0.1429], ["Rh", "4i", 0, 0, 0.2493], ["Rh", "4j", 0.5, 0, 0.4031], ["P", "4i", 0, 0, 0.4524], ["P", "4j", 0.5, 0, 0.3059]]}}, "values": {"formation_energy_eV_per_atom": -1.134, "energy_above_hull_meV_per_atom": 9, "cohesive_energy_eV_per_atom": 4.91, "band_gap_eV": 0.0, "states_at_fermi_level_per_eV_per_atom": 0.39, "unenhanced_sommerfeld_coefficient_mJ_per_K2_per_mol_of_atoms": 0.92, "density_g_per_cm3": 5.71, "volume_Å3_per_atom": 17.33, "magnetic_order": "none", "dimensions_of_bonding": 3, "is_polar": false, "nearest_neighbours_Å": {"Rh–P": 2.27, "P–P": 2.28, "Ca–P": 2.99, "Ca–Rh": 3.04}, "neighbours": {"Ca1": "4 Rh at 3.06 Å and 8 P at 3.07 Å", "Ca2": "6 P (2 at 2.99 and 4 at 3.10 Å) and 4 Rh at 3.04 Å [CaP₆ trigonal prism]", "Rh1": "4 P (2 at 2.38 and 2 at 2.42 Å) and 4 Rh at 2.85 Å [RhP₄ tetrahedron, angles 107 to 117°]", "Rh2": "3 P (1 at 2.27 and 2 at 2.31 Å) and 6 Ca (4 at 3.04 and 2 at 3.06 Å) [RhP₃ trigonal plane]", "P1": "1 P at 2.28 Å, 2 Rh at 2.31 Å and 6 Ca (2 at 2.99 and 4 at 3.07 Å)", "P2": "5 Rh (1 at 2.27, 2 at 2.38 and 2 at 2.42 Å) and 4 Ca at 3.10 Å"}, "shortest_distances_of_other_pairs_Å": {"Ca–Ca": 3.9}, "lowest_mixture_of_other_formulas": [{"formula": "Ca4Rh8P7", "space_group": "P2_1/m", "share_of_atoms": 0.648, "formation_energy_eV_per_atom": -1.111, "structure_is_by_analogy": true}, {"formula": "CaRhP", "space_group": "P2_13", "share_of_atoms": 0.273, "formation_energy_eV_per_atom": -1.158, "structure_is_from": "OQMD"}, {"formula": "Ca4P3", "space_group": "Pbam", "share_of_atoms": 0.08, "formation_energy_eV_per_atom": -1.341, "structure_is_by_analogy": true}], "energy_above_that_mixture_meV_per_atom": 9}, "notes_on_the_results": {"notes": ["Through its 8 P, Ca1 shares faces with 4 Ca, edges with 8 Ca and 4 Rh, and corners with 8 Ca and 8 Rh. Through its 6 P, Ca2 shares faces with 2 Ca, edges with 4 Ca and 8 Rh, and corners with 8 Ca (Ca–P–Ca 134 to 136°) and 8 Rh. Through its 4 P, Rh1 shares edges with 4 Ca and 4 Rh, and corners with 8 Ca and 8 Rh (Rh–P–Rh 111 to 124°). Through its 3 P, Rh2 shares edges with 6 Ca, and corners with 4 Ca and 6 Rh (Rh–P–Rh 120 to 124°).", "The relaxed crystal is itself among the listed phases, one built by analogy with a form of Nd₃Rh₄P₄.", "No lower state came from starting with parallel spins."]}, "run_times": {"relaxation_and_ground_state": ["The learned potential PET-MAD, first guess at the structure, which DFT may not use (11 atoms): 15 s on 4 vCPUs (AMD EPYC).", "r²SCAN single point, 4 runs (11 atoms): from 11 s (49 k-points, spin-polarised) to 30 s (200 k-points, spin-polarised, light settings) on 4 vCPUs (AMD EPYC), summing to 80 s.", "r²SCAN single point (11 atoms, 560 k-points): 12 s on 16 vCPUs (AMD EPYC).", "r²SCAN relaxation (11 atoms, 200 k-points, 6 steps): 14 s on 16 vCPUs (AMD EPYC).", "r²SCAN single point with band energies (11 atoms, 240 k-points, bands at 186 k-points): 15 s on 16 vCPUs (AMD EPYC).", "Together these used 17 vCPU-minutes."]}}